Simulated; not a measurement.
{"formula": "La6RhAu3", "space_group": "P2_1/c", "property": "Bader charges", "method": {"name": "r²SCAN, with Bader's analysis of the density", "program": "our DFT code", "known_error": "In our tests on over 100 crystals, our DFT code's and VASP's mean charges of an element differed by 0.01 e in the median, and by about 0.3 e at most, in perchlorates, where our DFT code's match a calculation with all the electrons."}, "notes": ["Sites are numbered by element in the order of the structure's list, and are given only where an element's atoms differ by 0.05 e or more.", "A Bader charge is not an oxidation state: in a salt it's usually smaller, and in an alloy it also counts how the atoms share the space.", "Our own script averages the atoms' charges, and gives any maximum of the density on a bond between two like atoms of a non-metal or metalloid to those atoms.", "Electrons between the atoms, as in an electride, count as an atom's unless the density has a maximum there.", "The values leave out spin–orbit coupling."], "values": {"mean_charges_e": {"La": 1.25, "Rh": -1.92, "Au": -1.86}, "charges_of_unlike_sites_e": {"La1": 1.22, "La2": 1.23, "La3": 1.31, "Au1": -1.75, "Au2": -1.92}, "mean_basin_volumes_Å3": {"La": 27.9, "Rh": 32.0, "Au": 38.8}}, "structure": {"cell": {"a": 7.461, "b": 7.823, "c": 12.598, "beta": 120.85}, "sites": [["La", "4e", 0.0837, 0.055, 0.2467], ["La", "4e", 0.239, 0.6835, 0.0854], ["La", "4e", 0.3681, 0.1746, 0.0667], ["Rh", "2a", 0, 0, 0], ["Au", "2d", 0.5, 0, 0.5], ["Au", "4e", 0.3233, 0.1106, 0.7751]], "relaxed_in": "r²SCAN", "starting_structure": "a calculated one from the Alexandria database"}, "ground_state": {"method": "r²SCAN", "program": "our DFT code", "energy_above_hull_meV_per_atom": 76, "magnetic_order": "none"}, "run_times": {"this_property": ["Our DFT code, r²SCAN single point with Bader charges (20 atoms, 168 k-points): 71 s on 16 vCPUs (Intel Xeon)."]}}